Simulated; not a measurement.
{"formula": "CaIrN", "space_group": "P4_2/mmc", "property": "optical response and colour of a metal", "method": {"name": "r²SCAN", "program": "dft", "known_error": "In our tests on 21 metals, its reflectance near 633 nm missed the measured one by 4 percentage points in the median, but by 19 to 28 in copper, TiN and AuAl₂, and in an earlier test by 38 in VN."}, "notes": ["The spectrum is that of independent particles, without local fields or spin–orbit coupling. The free electrons' damping isn't calculated, but taken as 0.1 eV. The transitions between bands are smeared by 0.1 eV, and their lifetimes, which would smooth peaks and dips, are left out.", "The lowest plasmon is taken as the first energy at which ε₁ rises through zero with an ε₂ under 2, or under 5 if that zero is sharp. The strongest peak of energy loss can lie far higher. Over 8 eV ε₁ often grazes zero, so the plasmon can be many eV wide, and another zero could have counted. Its energy hasn't been tested against measurement."], "structure": {"cell": {"a": 3.714, "c": 7.203}, "sites": [["Ca", "2e", 0, 0, 0.25], ["Ir", "2b", 0.5, 0.5, 0], ["N", "2c", 0, 0.5, 0]], "relaxed_in": "r²SCAN", "starting_structure": "a calculated one from the Alexandria database"}, "values": {"unscreened_plasma_energy_of_free_electrons_eV": 5.86, "least_unscreened_plasma_energy_over_polarisations_eV": 2.21, "polarisation_of_plasmon_and_onset": "across c", "lowest_plasmon_eV": 13.42, "interband_onset_eV": null, "reflectance_percent": {"450 nm": 53, "550 nm": 35, "633 nm": 59, "650 nm": 61}, "permittivity_at_633_nm": {"ε1": -3.4, "ε2": 5.1}, "dip_in_reflectance": {"wavelength_nm": 550, "reflectance_percent": 35}, "interband_ε2": {"0.5 eV": 40, "0.75 eV": 19, "1 eV": 14, "1.25 eV": 13, "1.5 eV": 7.1, "2 eV": 4.7, "3 eV": 12, "5 eV": 4.0}, "plasmonic_quality_−ε1/ε2_at_633_nm": 0.66, "colour_CIELAB": {"L*": 72, "a*": 18, "b*": -10, "C*": 20}, "sunlight_absorbed_by_an_opaque_piece_percent": 38, "daylight_through_a_10_nm_film_percent": 47, "width_of_hyperbolic_range_eV": 0.35, "absorption_of_a_small_sphere_in_water_um2_per_um3": {"400 to 700 nm": 24, "700 to 1350 nm": 5.8}, "mean_interband_ε2_from_800_to_2500_nm": 16}, "ground_state": {"method": "r²SCAN", "program": "dft", "energy_above_hull_meV_per_atom": 0, "magnetic_order": "none"}, "notes_on_the_results": {"notes": ["A reflectance is a flat surface's at normal incidence, and the colour is that of its mirror reflection in daylight. They and ε are means over polarisations. The film is free-standing, and the sunlight is AM1.5G. The sphere is far smaller than the wavelength, and a value for a range is a mean over photon energy. The dip is the lowest clear local minimum from 390 to 750 nm, and its place is only rough.", "The crystal is so anisotropic that the film is calculated from the whole tensor of ε, and not from its mean. The film's value is the daylight that passes through flat grains which are much wider than the wavelength, averaged over all their orientations, for unpolarised light that falls face on. A single crystal 10 nm thick would pass 44 to 51%, depending on its orientation. A film whose grains are far smaller than its thickness would pass 47%, by Bruggeman's effective medium. We haven't tested either model of the grains against a measured film, and grains of a size between them can give a value outside both.", "The free electrons' plasma energy is 5.86 eV (7.0 across c and 2.2 along c). The plasmon is given for light polarised across c, where the crystal conducts best. That polarisation's ε₁ first rises through zero at 2.30 eV, but with an ε₂ of 8.2 that is too damped to count as a plasmon. The lowest zero that is sharp, or has little loss, is the plasmon at 13.42 eV.", "Up to 8 eV, the mean ε₂ of the transitions between bands has local peaks of 12 at 3.0 eV and 4.6 at 6.7 eV. For light polarised across c, the ε₂ of the transitions between bands is already over 1 at 0.3 eV, the lowest energy that is looked at, so no onset is given. A clear window, in which it stays under 1 just above the plasmon, is looked for only where the plasmon lies under 5 eV.", "At 633 nm, by axis, ε is −8.4 + 4.7i across c and 6.7 + 5.9i along c. Depending on the polarisation, it reflects 74% across c and 28% along c, a contrast of 46 points.", "Between 0.5 and 5 eV, a small sphere of it in water absorbs with its most prominent peak at 3.60 eV, where its cross-section for each volume is 93 μm² per μm³ and ε is −2.4 + 3.3i. The sphere's plasmon needs ε₁ near −3.5 and a small ε₂.", "From 1.76 eV to 2.11 eV the crystal is hyperbolic: ε₁ is negative for one polarisation and positive for another, and in both larger in size than ε₂. The loss matters least at 1.92 eV, where ε is −9.3 + 4.8i across c and 6.5 + 5.8i along c. Its lower end is set by the positive ε₁, and just beyond it ε is 5.4 + 5.5i along c. Its upper end is set by the negative ε₁, and just beyond it ε is −4.4 + 4.6i across c."]}, "run_times": {"this_property": ["r²SCAN single point with independent-particle optics (6 atoms, 576 k-points, 51 empty bands): 13 min on 4 vCPUs (AMD EPYC)."]}}